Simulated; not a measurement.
{"molecule": "Zr(SiMe3)(OMe)3", "what": "The cross section and rate for the ionisation of trimethoxo(trimethylsilyl)zirconium by electrons, with its polarisability, in the gas", "formula": "C6H18O3SiZr", "ligands": {"SiMe3": "trimethylsilyl", "OMe": "methoxo"}, "about": "Each species is calculated as one molecule in vacuum, in its lowest form found. Molecules are chosen to fill series, and some have never been made.", "series": ["The ions of M(SiMe3)(OMe)3, in the gas", "The ions of Zr(OMe)3X, in the gas"], "method": {"structure": "The lowest form found of the neutral, a singlet, from starts that the learned potential OrbMol-v2 proposed. It was relaxed in ωB97X-D3(BJ), in PySCF.", "cross_section": "The binary-encounter-Bethe (BEB) model of Kim and Rudd (Phys. Rev. A 50, 3954), a formula with no fitted constant, on the binding and kinetic energies of Hartree–Fock orbitals from PySCF 2.15.1. Those are in def2-TZVP. The level with the largest share (98%) of the orbital that ωB97X-D3(BJ)'s ion lacks is moved to ωB97M-V's vertical ionisation energy, as is any that lies above that, and the others keep Hartree–Fock's energies, which are often too deep. The rates depend strongly on those levels, so they're rougher than the peak. It's the total over all the ions that a collision gives, but leaves out excitation followed by autoionisation. Orbitals of like energies are listed together. Atoms beyond Ne have that basis uncontracted, and SBKJC core potentials, after Huo and Kim (Chem. Phys. Lett. 319, 576). Ionisation from those cores is left out.", "on_G₀W₀'s_levels": "The same sum, on ωB97X-D3(BJ)'s orbitals in that basis, with their binding energies from PySCF's G₀W₀ (density-fitted, by analytic continuation), and with no level moved. Each estimates a band of the photoelectron spectrum, without spin–orbit coupling, though beyond about 20 eV a real band often breaks up into satellites. Levels that DFT puts deeper than 40 eV only keep DFT's energies, and are marked so. A level's make-up is Löwdin's, in the free atoms' orbitals.", "dipole_and_polarisability": "ωB97M-V without its VV10 term, in PySCF, with all electrons in x2c-TZVPPall and diffuse functions. The polarisability is the electronic part alone, from the dipole in small static fields."}, "checks_against_measurements": ["On 1 measured peak cross section of a transition metal's compound, BEB on Hartree–Fock's levels is off by 0.30 Å² (2.0%), but that is too few to judge. BEB on G₀W₀'s levels is off by 9.7%.", "The rates, and the cross sections away from the peak, aren't checked.", "On 23 measured first photoelectron bands of transition metals' compounds (mostly closed shells), G₀W₀ is off by a mean of 0.25 eV (2.6%) and at most 0.7 eV, which passes the limit of 5% that was set beforehand. Their deeper levels aren't checked.", "On 16 measured polarisabilities (of hydrides, halides, three metallocenes and OsO4), ωB97M-V is off by a mean of 0.31 Å³ (3.6%), which passes the limit of 6% that was set beforehand, as do its trends. It had no case like this one, so this counts as unchecked."], "vertical_ionisation_energy_eV": {"ωB97M-V": 7.54, "PBE0-D3(BJ)": 7.3, "r²SCAN-D4": 7.14, "B2GP-PLYP-D3(BJ)": 7.37}, "Hartree–Fock_orbitals_[binding_eV,kinetic_eV,electrons]": [[8.3, 22.4, 2, "moved to the ionisation energy"], [11.0, 28.5, 4], [11.9, 52.0, 4], [12.1, 50.1, 4], [12.5, 47.0, 4], [13.8, 26.5, 2], [14.1, 25.6, 4], [14.8, 23.5, 6], [16.3, 19.0, 2], [16.5, 45.1, 4], [16.7, 35.0, 8], [17.1, 42.3, 4], [17.1, 50.5, 2], [24.5, 33.1, 4], [24.6, 43.9, 6], [25.6, 28.4, 2], [35.0, 69.6, 4], [35.7, 70.9, 2], [41.3, 41.4, 2], [42.3, 42.4, 4], [68.8, 27.7, 2], [305.6, 436.0, 12], [558.9, 794.4, 6]], "BEB_cross_section_Å²": {"8 eV": 0.148, "10 eV": 0.805, "12 eV": 1.6, "15 eV": 4.23, "20 eV": 10.5, "30 eV": 19.8, "50 eV": 27.6, "70 eV": 29.4, "100 eV": 28.8, "200 eV": 23.1, "500 eV": 13.6, "1000 eV": 8.3}, "its_peak": {"eV": 76, "Å²": 29.5}, "BEB_rate_coefficient_for_Maxwellian_electrons_m³_per_s": {"kT = 2 eV": {"value": 1.1e-15, "with_the_methods'_highest_and_lowest_ionisation_energies": [1.1e-15, 1.3e-15]}, "kT = 3 eV": {"value": 6.9e-15, "with_the_methods'_highest_and_lowest_ionisation_energies": [6.9e-15, 7.7e-15]}, "kT = 5 eV": {"value": 4e-14, "with_the_methods'_highest_and_lowest_ionisation_energies": [4e-14, 4.2e-14]}, "kT = 10 eV": {"value": 2e-13, "with_the_methods'_highest_and_lowest_ionisation_energies": [2e-13, 2.1e-13]}}, "on_G₀W₀'s_levels": {"G₀W₀_levels_[binding_eV,kinetic_eV,electrons,make-up]": [[7.6, 23.4, 2, "41% Si 3p, 21% Zr 4d"], [10.2, 30.4, 4, "65% C 2p"], [10.3, 57.6, 2, "76% O 2p"], [10.7, 52.2, 6, "66% O 2p"], [11.1, 49.0, 4, "56% O 2p"], [13.1, 26.5, 6, "59% C 2p, 39% H 1s"], [13.8, 23.8, 6, "58% C 2p, 34% H 1s"], [14.7, 19.5, 2, "53% C 2p, 28% Si 3s"], [15.1, 43.9, 4, "38% C 2p, 36% O 2p"], [15.4, 33.6, 8, "48% C 2p, 24% O 2p"], [15.5, 43.7, 4, "41% O 2p, 32% C 2p"], [15.5, 51.8, 2, "53% O 2p, 24% C 2p"], [21.4, 33.8, 4, "51% C 2s, 38% H 1s"], [21.8, 46.0, 6, "35% C 2s, 31% H 1s"], [22.2, 28.6, 2, "49% C 2s, 33% H 1s"], [29.9, 70.8, 6, "61% O 2s"], [36.2, 41.1, 2, "97% Zr 4p"], [37.0, 41.1, 4, "89% Zr 4p"], [60.4, 27.8, 2, "96% Zr 4s", "DFT's"], [279.6, 435.5, 12, "99% C 1s", "DFT's"], [522.6, 793.8, 6, "100% O 1s", "DFT's"]], "BEB_cross_section_Å²": {"8 eV": 0.115, "10 eV": 0.74, "12 eV": 2.39, "15 eV": 5.96, "20 eV": 13.7, "30 eV": 24.1, "50 eV": 32.4, "70 eV": 34.1, "100 eV": 33.0, "200 eV": 26.2, "500 eV": 15.3, "1000 eV": 9.29}, "its_peak": {"eV": 72, "Å²": 34.1}, "BEB_rate_coefficient_for_Maxwellian_electrons_m³_per_s": {"kT = 2 eV": 1.3e-15, "kT = 3 eV": 9e-15, "kT = 5 eV": 5.2e-14, "kT = 10 eV": 2.5e-13}, "agreement": "Its first level, at 7.62 eV, is 1% above ωB97M-V's vertical ionisation energy. Its peak is 16% above that on Hartree–Fock's levels, and its rate at kT = 3 eV is 31% above theirs."}, "in_ωB97M-V": {"dipole_moment_D": 2.78, "mean_polarisability_Å³": 25.3}, "atoms_in_ωB97X-D3(BJ)_Å": "Zr 0.000 0.000 0.000; C -3.729 -0.367 0.866; Si -2.093 -1.258 1.201; C -1.881 -1.335 3.080; C -2.299 -3.039 0.594; H -4.570 -0.881 1.361; H -3.947 -0.327 -0.214; H -3.702 0.670 1.239; H -2.737 -1.844 3.556; H -1.807 -0.324 3.514; H -0.966 -1.884 3.357; H -2.477 -3.072 -0.493; H -1.397 -3.637 0.802; H -3.152 -3.531 1.090; C -0.823 0.073 -3.215; O -0.512 0.008 -1.853; H -0.821 1.120 -3.567; H -1.824 -0.352 -3.400; H -0.089 -0.496 -3.811; C 0.059 2.986 1.447; O -0.005 1.720 0.859; H 0.391 3.742 0.714; H 0.767 2.989 2.294; H -0.934 3.285 1.824; C 2.635 -1.893 0.700; O 1.493 -1.131 0.436; H 3.124 -2.204 -0.240; H 3.362 -1.315 1.296; H 2.366 -2.801 1.266", "run_times": ["ωB97X-D3(BJ) relaxations of a neutral species, with its vibrations, and its single points in four functionals and with spin–orbit coupling, and its ions at that structure, its Hartree–Fock orbitals and its dipole in small fields, in PySCF (29 atoms): 1,788 s on 16 vCPUs (Intel Xeon).", "ωB97X-D3(BJ) single points of a neutral and its cation, with the neutral's Hartree–Fock orbitals and G0W0 levels, in PySCF (29 atoms): 478 s on 16 vCPUs (AMD EPYC)."]}